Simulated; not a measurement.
{"formula": "Pr4O4Se3", "space_group": "Amm2", "property": "refractive index and optical absorption", "method": {"name": "r²SCAN by independent particles, moved to HSE06's gap, without excitons, local fields, phonons or spin–orbit coupling", "program": "our DFT code"}, "notes": ["Local fields, which are strong in a molecule or a molecular ion, would lower the index most along its bonds, and can halve the birefringence. The 4f electrons of Pr are held in the core, so every transition from or to them is missing, and the real crystal can absorb light below these onsets.", "The onsets share the error of HSE06's gap. In our tests on six semiconductors with 4f electrons in the core, HSE06's gap was narrower than the measured one, mostly an edge of absorption, by 0.35 eV on average and by up to 0.6.", "Coordinates of k are in the reciprocal axes of the conventional cell.", "The remaining notes are on the crystal's structure and ground state.", "Pr is calculated as trivalent, with its 4f electrons held in the core, so their moment and levels are left out. Its PAW file is pslibrary's, regenerated with an added f projector that was set by agreement with VASP.", "The gap in r²SCAN is typically 20 to 30% too narrow, by our tests."], "structure": {"cell": {"a": 8.551, "b": 4.058, "c": 13.087}, "sites": [["Pr", "2a", 0, 0, 0], ["Pr", "2b", 0.5, 0, 0.0171], ["Pr", "4c", 0.2366, 0, 0.6838], ["O", "2a", 0, 0, 0.5878], ["O", "2b", 0.5, 0, 0.6154], ["O", "4c", 0.2438, 0, 0.0878], ["Se", "2a", 0, 0, 0.3116], ["Se", "4c", 0.3549, 0, 0.3556]], "relaxed_in": "r²SCAN", "starting_structure": "a measured one from the Crystallography Open Database"}, "values": {"refractive_index_at_long_wavelengths": 2.61, "electronic_permittivity": 6.81, "refractive_index_at_589_nm": 3.11, "refractive_index_at_589_nm_by_polarisation": {"along a": 4.25, "along b": 2.4, "along c": 2.29}, "birefringence_at_long_wavelengths": 0.975, "birefringence_at_589_nm": 1.954, "abbe_number": null, "onset_of_direct_absorption_at_1_per_μm_eV": 2.39, "onset_above_band_gap_eV": 0.16, "onset_of_direct_absorption_at_10_per_μm_eV": 2.49, "direct_absorption_at_589_nm_per_μm": 0, "efficiency_of_an_ideal_solar_cell_0.5_μm_thick_by_direct_absorption_percent": 13.8}, "measured": ["The measured optical gap is about 1.9 eV, at an unstated temperature, by diffuse reflectance, taken here to be of the form with space group Amm2 (Strobel et al., Inorganic Chemistry, 2008). The calculation holds the 4f electrons of Pr in the core, and so leaves out their levels, which may set a measured gap.", "A measured optical gap includes the effect of vibrations, which usually narrow it, by as much as 1 eV in the widest gaps. The exciton's binding lowers it too, and only some calculations include that. It can lie above a calculated one where the gap is indirect or forbidden, or where it is read from a Tauc plot, which depends on the kind of transition that is assumed."], "ground_state": {"method": "r²SCAN", "program": "our DFT code", "energy_above_hull_meV_per_atom": 0, "magnetic_order_without_4f_moments": "none"}, "notes_on_the_results": {"notes": ["Every transition is moved up by 0.51 eV, which makes the least direct gap 2.27 eV, as in HSE06. The band gap in HSE06 is 2.23 eV, and without phonons nothing is absorbed between the two.", "The transition across r²SCAN's least direct gap, at the zone-boundary point k = (0.5, 0, 0), is weak: its Kane energy 2|p|²/m is 0.02 eV, as a mean over polarisations (0.00 along a, 0.06 along b and 0.00 along c). The first transition at that point whose mean Kane energy is 1 eV or more lies 0.14 eV higher.", "Some polarisation reaches 1 per μm at 2.37 eV, and at 3.60 eV all of them do, a spread of 1.23 eV. By axis, it is first reached at 2.37 eV along a, 3.60 eV along b and 3.55 eV along c.", "Up to 9 eV, the mean ε₂, smoothed, has peaks of 14 at 2.7 eV and 8.2 at 7.1 eV.", "The mean index rises by 1.4752 from 656 to 486 nm, for an Abbe number of 1.4, which doesn't count, since the crystal absorbs at or near those wavelengths.", "Sunlight (AM1.5G) offers 10.2 mA/cm² above the band gap of 2.23 eV, of which a film 500 nm thick on a mirror, with no reflection at its front, absorbs 7.8. With only the radiative loss of a perfect absorber with that gap, a film's efficiency would be 13.8%."], "on_the_method": {"known_error": "We have no test with 4f electrons held in the core, and in our tests on 54 other crystals with direct gaps over 1.2 eV, it missed the refractive index measured below the gap by 3% on average."}}, "run_times": {"this_property": ["Our DFT code, HSE06 single point with band energies (11 atoms, 48 k-points, bands at 2 k-points): 76 s on 16 vCPUs (AMD EPYC).", "Our DFT code, r²SCAN single point with independent-particle optics, 2 runs (11 atoms, 96 k-points): 18 s (1 k-point for the optics, 39 empty bands) and 2.2 min (64 empty bands) on 4 vCPUs (AMD EPYC).", "Together these used 30 vCPU-minutes."]}}